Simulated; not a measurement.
{"formula": "LaY5In3", "space_group": "P6_3/mcm", "property": "orbital make-up of the electronic states", "method": {"name": "r²SCAN, with Löwdin's projections of the states", "program": "our DFT code", "known_error": "In our tests on 61 crystals, our DFT code and VASP agreed within 0.05 eV on a centre and 1 point on a share nine times in ten, but another choice of orbitals often changes a share by 10 to 60% of itself, and typically moves a centre by 0.1 eV, or by 0.3 for an early metal's d and 0.7 for a metal's p."}, "notes": ["Our DFT code projects the states on free atoms' orbitals, made orthogonal by Löwdin's method, and our own script averages over energy, so counts and shares are approximate.", "A shell's centre is the mean energy of the middle 80% of its filled states, over all its element's atoms, and its marks are the means around their 10% and 90% points. Its count includes its share of the bonds, so a formally empty shell has one too.", "Energies are from the Fermi level, and states are counted down to −12 eV, or −17 for La 5d, Y 4d, In 5s and In 5p. A shell may have gaps between its marks, so its centre is a mean and needn't be a level. Weight in a distant band can pull a mark far out, and the centre too.", "Densities of states are of both spins, and are converged to about 5%, except beside narrow peaks and in dips. Those at the Fermi level are averaged over about 0.1 eV, so beside a steep edge they take in its tail.", "The rest of the states lies in shells that aren't named, such as most elements' outer s, or in no orbital, as between the atoms. Most metals' empty p shells aren't projected on, so their neighbours' counts and shares take in part of that weight.", "The d shells of La and Y are wide enough to take in part of the neighbours' states, so their weight in the filled states and at the Fermi level can be too high.", "The f shell of La is empty in the free atom, so its count is mixed in from other states, and its weight in the filled states and at the Fermi level depends much on the projection.", "These states are calculated without spin–orbit coupling, which would split In 5p.", "The remaining notes are on the crystal's structure and ground state.", "r²SCAN can give a metal moments that are too large, or that the real one lacks, and can choose the wrong order."], "values": {"filled_shells": {"La 5d": {"electrons_per_atom": 2.4, "centre_eV": -1.28, "lower_mark_eV": -4.0, "upper_mark_eV": -0.3}, "La 4f": {"electrons_per_atom": 0.1, "centre_eV": -0.76, "lower_mark_eV": -2.3, "upper_mark_eV": -0.1}, "Y 4d": {"electrons_per_atom": 2.0, "centre_eV": -1.4, "lower_mark_eV": -4.4, "upper_mark_eV": -0.2}, "In 5s": {"electrons_per_atom": 1.2, "centre_eV": -5.59, "lower_mark_eV": -6.3, "upper_mark_eV": -4.1}, "In 5p": {"electrons_per_atom": 2.6, "centre_eV": -1.55, "lower_mark_eV": -3.0, "upper_mark_eV": -0.6}}, "states_at_the_fermi_level_per_eV_per_atom": 0.77, "mean_states_per_eV_per_atom_in_ranges_from_the_fermi_level": {"−1.5 to 0 eV": 0.94, "−0.3 to 0 eV": 0.73, "0 to 0.3 eV": 0.85, "0 to 1.5 eV": 0.88}, "shares_at_the_fermi_level_percent": {"Y 4d": 70, "La 5d": 11, "In 5p": 11, "La 4f": 2, "In 5s": 1, "the rest": 6}, "states_at_the_fermi_level_per_eV_per_atom_of_its_element": {"La 5d": 0.78, "La 4f": 0.11, "Y 4d": 0.97, "In 5s": 0.014, "In 5p": 0.24}}, "structure": {"cell": {"a": 9.406, "c": 6.822}, "sites": [["La", "2b", 0, 0, 0], ["Y", "4d", "1/3", "2/3", 0], ["Y", "6g", 0.3278, 0, 0.25], ["In", "6g", 0.6564, 0, 0.25]], "relaxed_in": "r²SCAN", "starting_structure": "a calculated one from the Alexandria database"}, "ground_state": {"method": "r²SCAN", "program": "our DFT code", "energy_above_hull_meV_per_atom": 10, "magnetic_order": "ferromagnetic"}, "notes_on_the_results": {"notes": ["Within 1.5 eV of the Fermi level the density of states, per eV and atom and averaged over about 0.1 eV, is highest (1.43) at −0.95 eV. It stays above half of that from −1.63 to −0.43 eV, which reaches beyond those 1.5 eV. Within 1.5 eV of the Fermi level it is lowest (0.62) at −0.35 eV."]}, "run_times": {"this_property": ["Our DFT code, r²SCAN single point with density of states (18 atoms, 5×5×5 k-mesh, 640-point k-mesh for the density of states, spin-polarised): 84 s on 16 vCPUs (Intel Xeon)."]}}